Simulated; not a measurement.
{"formula": "ZnV2Cl6", "space_group": "C2/m", "property": "relaxed structure and formation energy", "method": {"name": "r²SCAN+U+rVV10 (U = 1 eV on V)", "program": "dft", "known_error": "On oxides and halides with a U in our tests, it missed measured formation enthalpies by 0.03 eV per atom and volumes by 2% on average. Its competing phases and elements may have used any of our builds. Put on one zero, their energies agreed within 0.13 meV per atom in nine of ten, but about one magnetic run in fifty ended in another state."}, "notes": ["A learned potential took the relaxation's first steps, and DFT finished it. No distortion of lower symmetry was looked for, except any that an order of spins or orbitals brings, so the crystal may be unstable against one.", "The hull is built from a list of measured and predicted phases of these elements, in the same method. Most of those were relaxed by a learned potential and then loosely by DFT, which in a few left the potential's cell as it was.", "The energies of the metals with a U, and of O₂, F₂ and Cl₂, each have a shift that is fitted to measured formation enthalpies.", "A label such as Cl1 counts that element's sites, in the structure's order.", "The formation energy is relative to hcp Zn, V's fitted energy and Cl₂'s fitted energy.", "Our list of phases has no other structure of this formula, so none was compared.", "Its gap is called direct or indirect in the zone of the magnetic cell, which is twice as large as the crystal's primitive cell and folds its bands.", "In our tests on five chlorides and bromides, the gap in r²SCAN with a U was up to 1.5 eV too narrow.", "r²SCAN+U+rVV10 can choose the wrong magnetic order, or give one to a crystal that really has none."], "caution": "Some of these results are doubtful; see the notes after them.", "values": {"formation_energy_eV_per_atom": -1.528, "energy_above_hull_meV_per_atom": 4, "band_gap_eV": 3.07, "gap_is_direct": false, "least_direct_gap_eV": 3.16, "density_g_per_cm3": 3.28, "volume_Å3_per_atom": 21.35, "magnetic_order": "antiferromagnetic", "kind_of_order_is_decided_in_this_method": true, "net_moment_μB_per_formula_unit": 0.0, "dimensions_of_bonding": 2, "is_polar": false, "nearest_neighbours_Å": {"Zn–Cl": 2.46, "V–Cl": 2.49}, "neighbours": {"Zn": "6 Cl at 2.46 Å [ZnCl₆ octahedron]", "V": "6 Cl at 2.49 Å [VCl₆ octahedron, angles 87 to 93°]", "Cl1": "1 Zn at 2.46 Å and 2 V at 2.49 Å", "Cl2": "3 V at 2.49 Å", "Cl3": "2 Zn at 2.46 Å and 1 V at 2.49 Å"}, "shortest_distances_of_other_pairs_Å": {"Zn–Zn": 3.55, "V–V": 3.55, "Zn–V": 3.58}, "lowest_mixture_of_other_formulas": [{"formula": "VCl2", "space_group": "P-3m1", "share_of_atoms": 0.667, "formation_energy_eV_per_atom": -1.623, "structure_is_from": "the Materials Project"}, {"formula": "ZnCl2", "space_group": "P4_2/nmc", "share_of_atoms": 0.333, "formation_energy_eV_per_atom": -1.349, "structure_is_from": "the Materials Project"}], "energy_above_that_mixture_meV_per_atom": 4}, "structure": {"cell": {"a": 13.19, "b": 3.553, "c": 8.471, "beta": 104.47}, "sites": [["Zn", "2a", 0, 0, 0], ["V", "4i", 0.3335, 0, 0.6672], ["Cl", "4i", 0.0307, 0, 0.2986], ["Cl", "4i", 0.3025, 0, 0.3646], ["Cl", "4i", 0.3672, 0, 0.9693]], "relaxed_in": "r²SCAN+U+rVV10 (U = 1 eV on V)", "before_relaxation": {"source": "a calculated one from the Alexandria database", "space_group": "C2/m", "cell": {"a": 13.729, "b": 3.629, "c": 9.432, "beta": 111.06}, "sites": [["Zn", "2a", 0, 0, 0], ["V", "4i", 0.3347, 0, 0.6682], ["Cl", "4i", 0.0338, 0, 0.2789], ["Cl", "4i", 0.2985, 0, 0.3894], ["Cl", "4i", 0.366, 0, 0.9434]]}}, "notes_on_the_results": {"notes": ["Through its 6 Cl, Zn shares edges with 2 Zn and 4 V. Through its 6 Cl, V shares edges with 2 Zn and 4 V.", "The strongest bonds, judged by their lengths, form layers, and the shortest contact between those is Cl–Cl at 3.66 Å.", "In its magnetic order, a distortion strains the crystal by up to 0.4% and shifts atoms by up to 0.02 Å, which is averaged out in the structure that is given.", "Occupations of the d shells' natural orbitals, out of 1 for each spin, with U = 1 eV on V: V, majority 0.99 × 2, 0.98, 0.16 × 2 and minority 0.13 × 2, 0.04, 0.03 × 2."]}, "run_times": {"relaxation_and_ground_state": ["The learned potential PET-OMat, first guess at the structure, which DFT may not use (9 atoms): 9 s on 4 vCPUs (AMD EPYC).", "r²SCAN+U+rVV10 single point, 8 runs: from 5 s (9 atoms, 36 k-points, light settings) to 17 s (9 atoms, 60 k-points, spin-polarised) on 4 vCPUs, summing to 69 s.", "r²SCAN+U+rVV10 single point, 16 runs (spin-polarised, light settings): from 4 s (18 atoms, 24 k-points) to 11 s (9 atoms, 120 k-points) on 16 vCPUs, summing to 1.9 min.", "r²SCAN+U+rVV10 relaxation, 5 runs (spin-polarised): from 8 s (9 atoms, 60 k-points, 2 steps) to 50 s (18 atoms, 120 k-points, 2 steps) on 16 vCPUs (Intel Xeon), summing to 2.2 min.", "r²SCAN+U+rVV10 single point with band energies, 3 runs (18 atoms, 120 k-points, spin-polarised): from 32 s (bands at 29 k-points) to 40 s (bands at 105 k-points) on 16 vCPUs, summing to 1.8 min.", "Together these used 1.7 vCPU-hours."]}}